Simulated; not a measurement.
{"formula": "Na2ZnSn2S6", "space_group": "Fdd2", "property": "relaxed structure and ground state", "method": {"name": "r²SCAN+D3", "program": "dft", "in_general": "The crystal is relaxed with density functional theory in a plane-wave PAW code, using r²SCAN+D3, with spin. That is r²SCAN, a meta-GGA functional, with the D3(BJ) correction for dispersion forces. DFT starts from a learned potential's guess (PET-MAD or PET-OMat) where that lies near the starting structure, and from the starting structure too where the guess goes far. A few collinear magnetic orders are tried wherever a moment survives, and the relaxation keeps the starting symmetry unless such an order lowers it. All this is at 0 K, for perfectly ordered crystals, without zero-point energy, spin–orbit coupling or a Hubbard U. D3 adds an attraction between pairs of atoms, whose strength goes by their elements and their numbers of neighbours. It is used with Becke–Johnson damping and without its three-body term. D4 has one, but its pair terms differ too, since they depend on charges and have other fitted numbers. In the binding between layers, chains or molecules, that difference outweighed the triples in about half of 38 crystals that we compared. For some elements the pairs' strength can change abruptly with the number of neighbours, which put steps of up to 75 meV per atom in the energies of their measured crystals as we scaled the cells. Such steps turned up with Cr, Mn, Fe, Co, Ni, Ge, Mo, Tc, Ru, Pd, In, Sn, W, Re, Tl and Pb, though seldom with some of them."}, "notes": ["The dispersion term of r²SCAN+D3 can change abruptly with an atom's number of neighbours. As we scaled measured crystals' cells, this put steps of up to 6 meV per atom in the energies of some with Sn. We didn't check this crystal or its elements' references for such a step. One could make its cell and energy wrong."], "values": {"volume_Å3_per_atom": 25.0, "density_g_per_cm3": 3.27, "formation_energy_eV_per_atom": -0.859, "band_gap_eV": 2.23, "least_direct_gap_eV": 2.23, "magnetic_order": "none"}, "structure": {"cell": {"a": 12.988, "b": 23.441, "c": 7.227}, "sites": [["Na", "16b", 0.079, 0.2008, 0], ["Zn", "8a", 0, 0, 0.2369], ["Sn", "16b", 0.1227, 0.1111, 0.5137], ["S", "16b", 0.0372, 0.4208, 0.5538], ["S", "16b", 0.0547, 0.363, 0.0761], ["S", "16b", 0.1042, 0.2649, 0.6718]], "relaxed_in": "r²SCAN+D3", "starting_structure": "a measured one from the Crystallography Open Database", "before_relaxation": {"space_group": "Fdd2", "cell": {"a": 12.951, "b": 23.58, "c": 7.285}, "sites": [["Na", "16b", 0.0803, 0.2028, 0], ["Zn", "8a", 0, 0, 0.2381], ["Sn", "16b", 0.1234, 0.1115, 0.511], ["S", "16b", 0.0374, 0.4209, 0.5546], ["S", "16b", 0.0545, 0.364, 0.0696], ["S", "16b", 0.1035, 0.266, 0.6728]]}}, "measured": ["Measured at an unlisted temperature: a = 12.951 Å, b = 23.580 Å and c = 7.285 Å (Yohannan and Vidyasagar, Journal of Solid State Chemistry, 2016; COD 1561496). The relaxed volume is 1.1% smaller. In the measured cell, the relaxed fractional coordinates put every atom within 0.06 Å of its measured place."], "notes_on_the_results": {"notes": ["Relaxed Na₂ZnSn₂S₆: space group Fdd2, 22 atoms in the primitive cell, 25.00 Å³ per atom, 3.27 g/cm³", "Neighbours: Na has 5 S (4 at 2.80 to 2.89 and 1 at 3.25 Å) [2 more S at 3.83 to 3.86 Å]. Zn has 4 S (2 at 2.33 and 2 at 2.34 Å) [ZnS₄ tetrahedron]. Sn has 4 S (2 at 2.37, 1 at 2.43 and 1 at 2.45 Å) [SnS₄ tetrahedron, angles 101 to 116°]. S1 has 1 Zn at 2.33 Å, 1 Sn at 2.37 Å (Zn–S–Sn 102°) and 2 Na at 2.89 and 3.25 Å. S2 has 2 Sn at 2.43 and 2.45 Å (102° apart) and 1 Na at 2.85 Å. S3 has 1 Zn at 2.34 Å, 1 Sn at 2.37 Å (Zn–S–Sn 101°) and 2 Na at 2.80 and 2.83 Å. The shortest Na–Sn distance is 3.59 Å, Zn–Sn 3.65 Å and Sn–Sn 3.77 Å.", "Formation energy: −0.859 eV per atom, from bcc Na (space group Im-3m), hcp Zn (space group P6_3/mmc), grey Sn (space group Fd-3m) and orthorhombic S₈ (space group Fddd).", "Magnetism: no moments survive from a start with parallel spins.", "Band gap (r²SCAN+D3): 2.23 eV, direct, at Γ."]}, "run_times": {"this_calculation": ["r²SCAN+D3 single point (22 atoms, 20 k-points, spin-polarised): 35 s on 4 vCPUs (AMD EPYC).", "r²SCAN+D3 single point (22 atoms, 75 k-points): 9 s on 16 vCPUs (AMD EPYC).", "r²SCAN+D3 relaxation (22 atoms, 20 k-points, 7 steps): 22 s on 16 vCPUs (Intel Xeon).", "r²SCAN+D3 single point with band energies (22 atoms, 20 k-points, bands at 27 k-points): 9 s on 16 vCPUs (AMD EPYC).", "r²SCAN+D3 single point with band energies, 2 runs (22 atoms, 20 k-points): 17 s (bands at 7 k-points) and 19 s (bands at 8 k-points) on 4 vCPUs (AMD EPYC).", "s-dftd3, D3 dispersion energies at several volumes (22 atoms): 1 s on 4 vCPUs (AMD EPYC).", "Together these used 15 vCPU-minutes."]}}